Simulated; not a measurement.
{"step": "Ti(CH3NCH2)(N(CH3)2)Cl2* → Ti(N(CH3)2)Cl2* + CH3NCH2*", "face": "C54-TiSi₂(131)", "about": "Part of a network of reactions for the thermal atomic layer deposition of TiSi2 on itself. The slab was cut from the crystal at rev-vdW-DF2's lattice (a = 4.805, b = 8.267, c = 8.541 Å), and is 7.5 Å thick, with its lowest 50% of atoms held and Si and Ti outermost. In rev-vdW-DF2 its surface energy is 10% above that of the lowest face that was tried, (111), at chemical potentials midway between those of the film's equilibria with its two neighbouring solids. In rev-vdW-DF2's tests of this slab with Cl, CO and an adatom, a finer k-mesh than the energies' moved an energy of adsorption by up to 0.01 eV (0.8%), a wider cell (where the site was the same) by 0.008 eV (0.5%), and more held layers by 0.01 eV (0.7%), where the percentages are of those energies' mean size. By rev-vdW-DF2's static energies this ending would take up more Si even at the film's Si-poor limit, so a lone fragment here binds to a face that would probably be partly covered. The film is taken to be this form of the crystal, though it may grow in another, or be amorphous.", "method": "Plane-wave PAW DFT in our DFT code. rev-vdW-DF2 made the structures and vibrations, from starts that learned potentials proposed, and r²SCAN+rVV10, optB88-vdW and RPBE are single points on those structures. optB88-vdW is close kin to rev-vdW-DF2, so their agreement shows little, and RPBE has no dispersion, so it binds large fragments too weakly. A star marks what is adsorbed. Each fragment is alone in its cell on a clean face, where a film that grows is crowded and rough. Energies are electronic, with no zero-point energy unless they say so. The slab is Ti24Si48, with its lowest 36 atoms held, in a cell of 1.11 nm² by 25 Å, with a dipole correction. Its k-mesh is 2×2 shifted for structures and 3×3 shifted for energies, which are extrapolated from a Gaussian smearing of 0.2 eV. Each energy had a search for lower electronic states. rev-vdW-DF2's also tested for a magnet, and the other methods have spin only where it found one. Wavenumbers are with the slab held still, so by the reduced mass the stretch of a bond to one of its atoms is too low, by up to about half where that atom is much the lighter. Reactants and products are each at their lowest found, and apart, from runs that aren't among those timed here. Atoms count as bonded within 1.22 times the sum of their covalent radii plus 0.1 Å, and hollows of different stacking aren't told apart.", "search": "The learned potential PET-MAD began 18 scans and 40 guesses with the bonds half made, and refined the lowest, which it also tried at 24 other places. Another learned potential climbed from 32 copies of the lowest tops. DFT tried 2 of the lowest paths, and a lower one may exist. Moves between sites and conformers are taken to be faster than the step. One calculator jumped between all these structures, which is the likely cause of any warning on its trajectory's energy.", "known_errors": ["Against 15 barriers of small molecules on Ru, Rh, Ir and NiAl, derived from measurements (three are those of functionals that match molecular beams, one of them RPBE), the mean absolute error was 0.41 eV (46% of the mean size) in rev-vdW-DF2, 0.50 (55%) in r²SCAN+rVV10, 0.35 (39%) in optB88-vdW and 0.16 (18%) in RPBE. On average rev-vdW-DF2 put the 7 from the gas 0.56 eV (77%) too low, the 5 splittings on the surface 0.29 eV (31%) too low and the 3 recombinations 0.28 eV (22%) too high. In rev-vdW-DF2, 29 differences between them of over 0.2 eV (0.87 on average) were 58% off, and 86% had the right sign. So rev-vdW-DF2 missed our pass mark (0.2 eV and 25%, with differences under 50% off and 85% right in sign). RPBE met it. Trends between faces are barely tested. No measured case had a halogen, a precursor or a large ligand, or was on Mo or a silicide.", "In all 26 whole reactions that were checked against tabulated enthalpies (of metal halides, carbonyls and RuO₄), all four methods put the way from the gaseous precursor to the film too far uphill, by a mean 1.6 to 1.9 eV a molecule (47% to 57% of the mean size). Their spread doesn't show this error, and how it's shared among the steps is unknown.", "A random 162 steps were searched again on PET-MAD alone, about three times as hard and from another seed. In rev-vdW-DF2 its top was over 0.1 eV lower (about 14% of a typical barrier) in 24, and that much higher in 11. Only 10 of the lower ones were converged saddles that lead to the products, and those were at most 0.5 eV lower.", "As a test of the program alone, VASP made r²SCAN+rVV10 single points on the same structures for 1099 steps of smaller fragments without spin. Its barriers differed from our DFT code's by a mean 0.004 eV (0.6% of their mean size), and by at most 0.03."], "outcome": "The top is a saddle that was converged on DFT's forces, with a negative curvature along its mode. DFT relaxations from its two sides gave the structures before and after it. Those could stop at 0.05 eV/Å, so either may be a shelf and no true minimum.", "top_above_the_reactants_eV": {"rev-vdW-DF2": 0.28, "r²SCAN+rVV10": 0.26, "optB88-vdW": 0.25, "RPBE": 0.22, "range": "0.06 eV, 24% of their mean size (0.03 eV without RPBE)"}, "reaction_energy_eV": {"rev-vdW-DF2": -0.75, "r²SCAN+rVV10": -0.82, "optB88-vdW": -0.75, "RPBE": -1.05, "range": "0.30 eV, 36% of their mean size (0.07 eV without RPBE)", "signs": "agree"}, "rates": {"about": "By transition-state theory, at kT/h over the highest in free energy of the top and the two sides, with no tunnelling, diffusion or count of equivalent paths. Where two fragments meet, a constant is per site, and is to be multiplied by both coverages. The adsorbate's atoms vibrate harmonically on a rigid slab, with imaginary modes and those under 50 cm⁻¹ raised to that, which understates the entropy of what is loosely bound.", "°C": [200, 300, 400], "forward": {"rev-vdW-DF2_zero_point_change_to_the_top_eV": 0.0, "rev-vdW-DF2_prefactor_over_the_top_at_300_°C_per_s": "4.2e+12", "log10_rate_constant_per_s": {"rev-vdW-DF2": [9.6, 10.1, 10.5], "r²SCAN+rVV10": [9.8, 10.3, 10.7], "optB88-vdW": [9.9, 10.4, 10.7], "RPBE": [10.2, 10.7, 11.0], "range": [0.6, 0.6, 0.5], "range_without_RPBE": [0.3, 0.3, 0.2]}}, "backward": {"rev-vdW-DF2_zero_point_change_to_the_top_eV": 0.01, "rev-vdW-DF2_prefactor_over_the_top_at_300_°C_per_s": "9.7e+11", "log10_rate_constant_per_s": {"rev-vdW-DF2": [0.9, 2.8, 4.2], "r²SCAN+rVV10": [0.4, 2.4, 3.8], "optB88-vdW": [1.3, 3.1, 4.4], "RPBE": [-1.6, 0.7, 2.4], "range": [2.9, 2.4, 2.0], "range_without_RPBE": [0.9, 0.7, 0.6]}}}, "in_rev-vdW-DF2": {"apart": {"Ti(CH3NCH2)(N(CH3)2)Cl2*": "Ti to 2 Si and 3 Ti; C to 1 Si; N to 1 Ti (×2); C to 1 Ti; Cl to 1 Ti", "Ti(N(CH3)2)Cl2*": "Ti to 3 Si and 2 Ti; N to 1 Ti; C to 1 Ti; Cl to 1 Ti", "CH3NCH2*": "C to 1 Si; N to 1 Si and 1 Ti"}, "along_the_path": {"before": {"eV_against_the_top_on_the_structures_mesh": -0.17, "parting_Ti1–N5_Å": 2.15, "bonded": "Ti to 3 Si and 2 Ti; C to 1 Si; N to 1 Si; C to 1 Ti; N to 1 Ti; Cl to 1 Ti"}, "top": {"eV_against_the_top_on_the_structures_mesh": 0.0, "parting_Ti1–N5_Å": 2.6, "bonded": "Ti to 3 Si and 2 Ti; C to 1 Si; N to 1 Si; C to 1 Ti; N to 1 Ti; Cl to 1 Ti"}, "after": {"eV_against_the_top_on_the_structures_mesh": -0.59, "parting_Ti1–N5_Å": 3.66, "bonded": "Ti to 3 Si and 2 Ti; C to 1 Si; N to 1 Si and 1 Ti; C to 1 Ti; N to 1 Ti; Cl to 1 Ti"}}, "at_the_top": {"bonds_to_the_slab_Å": {"Ti1–Si(s)": [2.54, 2.81, 2.85], "Ti1–Ti(s)": [3.04, 3.29], "C2–Si(s)": [1.95], "N5–Si(s)": [1.86], "C10–Ti(s)": [2.58], "N14–Ti(s)": [2.08], "Cl19–Ti(s)": [2.36]}, "own_bonds_Å": {"Ti1–N5": 2.6, "C2–N5": 1.48, "N5–C6": 1.48, "Ti1–N14": 2.09, "C10–N14": 1.47, "N14–C15": 1.47, "Ti1–Cl19": 2.48, "Ti1–Cl20": 2.31}, "bader_charge_e": -1.48, "bader_charges_e": {"Ti1": 1.59, "C2": -0.32, "N5": -1.36, "C6": 0.3, "C10": 0.26, "N14": -1.17, "C15": 0.28, "Cl19": -0.65, "Cl20": -0.61}, "work_function_eV": {"clean": 4.38, "with_it": 4.46}, "d_band_centre_of_the_bonded_atoms_when_clean_eV": 0.95, "largest_move_of_a_slab_atom_Å": 0.23, "wavenumbers_cm-1": "155i 63 76 86 109 130 149 154 165 182 191 210 232 237 250 258 273 284 304 312 343 369 419 442 494 594 670 869 882 1034 1040 1054 1087 1094 1107 1112 1165 1195 1200 1370 1384 1385 1410 1418 1424 1426 1430 1448 1482 2716 2882 2906 2913 2930 2946 2950 2971 2981 3000 3022", "structure_Å": "Ti1 0.00 0.00 1.80; C2 -1.95 2.73 1.80; H3 -2.10 3.67 2.37; H4 -2.38 1.92 2.42; N5 -0.51 2.54 1.56; C6 0.34 3.33 2.47; H7 1.38 3.36 2.12; H8 0.30 2.91 3.49; H9 -0.02 4.37 2.50; C10 2.83 1.09 2.61; H11 2.32 1.56 3.46; H12 3.84 0.76 2.91; H13 2.98 1.91 1.85; N14 2.07 -0.02 2.04; C15 2.41 -1.28 2.73; H16 3.49 -1.49 2.62; H17 2.15 -1.22 3.80; H18 1.86 -2.12 2.27; Cl19 -0.99 -2.20 2.37; Cl20 -0.41 0.50 4.01; Si(s) 0.90 -1.28 -0.59; Si(s) -1.74 -0.07 -0.41; Si(s) 0.02 1.75 -0.04; Ti(s) 2.44 0.63 0.10; Ti(s) -1.19 -2.52 0.05; Si(s) -2.85 2.90 0.09"}}, "run_times": ["a search for a fragment's poses with the learned potential PET-MAD (92 atoms): 982 s on 16 vCPUs (AMD EPYC).", "a search for a step's saddles with the learned potential PET-MAD (92 atoms): 746 s on 16 vCPUs (Intel Xeon).", "rev-vdW-DF2 search for a saddle and its ends in our DFT code, with the learned potential PET-MAD choosing the steps (92 atoms): 620 s on 16 vCPUs (AMD EPYC).", "rev-vdW-DF2 relaxation of a slab in our DFT code (72 atoms): 31 s on 16 vCPUs (AMD EPYC).", "rev-vdW-DF2 single point on a slab in our DFT code, with a search for lower electronic states, 3 runs (72 to 92 atoms): 14 to 344 s each on 16 vCPUs (AMD EPYC).", "r²SCAN+rVV10 single point on a slab in our DFT code, with a search for lower electronic states, 2 runs (72 to 92 atoms): 104 to 620 s each on 16 vCPUs (AMD EPYC, Intel Xeon).", "optB88-vdW single point on a slab in our DFT code, with a search for lower electronic states, 2 runs (72 to 92 atoms): 31 to 41 s each on 16 vCPUs (AMD EPYC).", "RPBE single point on a slab in our DFT code, with a search for lower electronic states, 2 runs (72 to 92 atoms): 37 to 40 s each on 16 vCPUs (AMD EPYC, Intel Xeon).", "searches for saddles and their ends with a learned potential, and not DFT (92 atoms): 37 s on one shared H100.", "rev-vdW-DF2 force constants of an adsorbate by finite differences in our DFT code, 4 runs (92 atoms): 364 to 677 s each on 16 vCPUs (AMD EPYC, Intel Xeon)."]}